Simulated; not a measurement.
{"formula": "TlInF3", "space_group": "I4/mmm", "property": "relaxed structure and formation energy", "method": {"name": "r²SCAN", "program": "our DFT code", "known_error": "On oxides and halides in our tests, it missed measured formation enthalpies by 0.07 eV per atom and volumes by 1% on average. Its competing phases and elements may have used any of our builds. Put on one zero, their energies agreed within 0.13 meV per atom in nine of ten, but about one magnetic run in fifty ended in another state."}, "notes": ["A learned potential took the relaxation's first steps, and DFT finished it. No distortion of lower symmetry was looked for, except any that an order of spins or orbitals brings, so the crystal may be unstable against one.", "The values with spin–orbit coupling rest on a further run, with no atom moved. All the others leave it out. In our tests on six compounds, our DFT code and VASP differed by 0.01 eV per atom on average in the coupling's effect on the formation energy.", "The hull is built from a list of measured and predicted phases of these elements, in the same method. Most of those were relaxed by a learned potential and then loosely by DFT, which in a few left the potential's cell as it was.", "Without spin–orbit coupling, which lowers free atoms of Tl, Pb, Bi and Po, the cohesive energy is too high.", "A label such as F1 counts that element's sites, in the structure's order.", "The formation energy is relative to hcp Tl, tetragonal In and F₂ molecules.", "Without spin–orbit coupling, the gap in r²SCAN of a halide of Tl or Pb is typically about 10% too narrow."], "caution": "Some of these results are doubtful; see the notes after them.", "structure": {"cell": {"a": 4.294, "c": 20.16}, "sites": [["Tl", "4e", 0, 0, 0.1826], ["In", "4e", 0, 0, 0.432], ["F", "4e", 0, 0, 0.3272], ["F", "8g", 0, 0.5, 0.0915]], "relaxed_in": "r²SCAN", "before_relaxation": {"source": "a guess, made by putting other elements into another crystal's structure, and relaxing or resizing it with learned potentials", "space_group": "I4/mmm", "cell": {"a": 4.329, "c": 19.875}, "sites": [["Tl", "4e", 0, 0, 0.1834], ["In", "4e", 0, 0, 0.4313], ["F", "4e", 0, 0, 0.3259], ["F", "8g", 0, 0.5, 0.0907]]}}, "values": {"formation_energy_eV_per_atom": -2.316, "energy_above_hull_meV_per_atom": 0, "cohesive_energy_eV_per_atom": 3.74, "band_gap_eV": 3.02, "gap_is_direct": false, "least_direct_gap_eV": 3.78, "density_g_per_cm3": 6.72, "volume_Å3_per_atom": 18.59, "magnetic_order": "none", "formation_energy_with_spin_orbit_eV_per_atom": -2.275, "band_gap_with_spin_orbit_eV": 3.01, "least_direct_gap_with_spin_orbit_eV": 3.6, "dimensions_of_bonding": 3, "is_polar": false, "nearest_neighbours_Å": {"In–F": 2.11, "Tl–F": 2.82}, "neighbours": {"Tl": "9 F (4 at 2.82, 1 at 2.92 and 4 at 3.04 Å)", "In": "5 F (1 at 2.11 and 4 at 2.20 Å) and 1 In at 2.74 Å", "F1": "1 In at 2.11 Å and 5 Tl (1 at 2.92 and 4 at 3.04 Å)", "F2": "2 In at 2.20 Å (155° apart) and 2 Tl at 2.82 Å"}, "shortest_distances_of_other_pairs_Å": {"Tl–In": 3.82}, "lowest_mixture_of_other_formulas": [{"formula": "Tl2InF5", "space_group": "C2/c", "share_of_atoms": 0.533, "formation_energy_eV_per_atom": -2.404, "structure_is_by_analogy": true}, {"formula": "TlInF4", "space_group": "C2/c", "share_of_atoms": 0.4, "formation_energy_eV_per_atom": -2.555, "structure_is_by_analogy": true}, {"formula": "In", "share_of_atoms": 0.067}], "energy_above_that_mixture_meV_per_atom": -12}, "notes_on_the_results": {"notes": ["Through its 9 F, Tl shares faces with 4 Tl and 4 In, edges with 4 Tl, and corners with 4 Tl and 1 In. Through its 5 F, In shares faces with 4 Tl, and corners with 1 Tl and 4 In (In–F–In 155°).", "Learned potentials relaxed some other structures of this formula and put them higher, and DFT didn't calculate them, so one may still be lower. The nearest is in space group C2/m, and is estimated to lie about 20 meV per atom higher.", "The relaxed crystal is itself among the listed phases, one built by analogy with a form of RbInF₃.", "No moments survive from a start with parallel spins.", "The band gap is indirect, from the zone-boundary point k = (0.5, 0.5, 0.5) to Γ. The least direct gap lies at a point near k = (0.42, 0.01, 0). Here k is in the reciprocal axes of the conventional cell."]}, "run_times": {"relaxation_and_ground_state": ["The learned potential PET-MAD, first guess at the structure, which DFT may not use (10 atoms): 12 s on 4 vCPUs (AMD EPYC).", "Our DFT code, r²SCAN single point, 2 runs (10 atoms): 3 s (49 k-points) and 6 s (64 k-points, spin-polarised) on 4 vCPUs (AMD EPYC).", "Our DFT code, r²SCAN relaxation (10 atoms, 64 k-points, 8 steps): 9 s on 4 vCPUs (AMD EPYC).", "Our DFT code, r²SCAN relaxation (10 atoms, 243 k-points, 2 steps): 6 s on 16 vCPUs (AMD EPYC).", "Our DFT code, r²SCAN single point with band energies, 3 runs (10 atoms, 64 k-points): from 5 s (bands at 32 k-points) to 6 s (bands at 52 k-points) on 4 vCPUs (AMD EPYC), summing to 16 s.", "Our DFT code, r²SCAN+SOC single point with band energies (10 atoms, 49 k-points, bands at 11 k-points): 8 s on 4 vCPUs (AMD EPYC).", "Together these used 5.2 vCPU-minutes."]}}